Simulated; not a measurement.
{"fragment": "BHN(C(CH3)(NCH3))(CH3)", "formula": "BC4H10N2", "face": "Co(0001)", "about": "Part of a network of reactions for the thermal atomic layer deposition of Co on itself. The slab was cut from the crystal at rev-vdW-DF2's lattice (a = 2.478, c = 4.003 Å), and is 6.0 Å thick, with its lowest 50% of atoms held. It's a magnet in rev-vdW-DF2, with up to 1.7 μB on an atom, and the learned potentials that proposed its structures take no spin. In rev-vdW-DF2's tests of this slab with Cl, CO and an adatom, a finer k-mesh than the energies' moved an energy of adsorption by up to 0.02 eV (1.2%), a wider cell (where the site was the same) by 0.01 eV (0.7%), and more held layers by 0.02 eV (0.9%), where the percentages are of those energies' mean size. r²SCAN+rVV10 makes the clean slab a stronger magnet than rev-vdW-DF2 does (1.80 μB an atom against 1.67), and can stand apart on it: counted from CH₄ and H₂, it puts a C atom 0.67 eV higher, against at most 0.13 on the pure metals without spin.", "method": "Plane-wave PAW DFT. rev-vdW-DF2 made the structures and vibrations, from starts that learned potentials proposed, and r²SCAN+rVV10, optB88-vdW and RPBE are single points on those structures. optB88-vdW is close kin to rev-vdW-DF2, so their agreement shows little, and RPBE has no dispersion, so it binds large fragments too weakly. A star marks what is adsorbed. Each fragment is alone in its cell on a clean face, where a film that grows is crowded and rough. Energies are electronic, with no zero-point energy unless they say so. The slab is Co64, with its lowest 32 atoms held, in a cell of 0.85 nm² by 25 Å, with a dipole correction. Its k-mesh is 2×2 shifted for structures and 3×3 shifted for energies, which are extrapolated from a Gaussian smearing of 0.2 eV. Each energy had a search for lower electronic states. rev-vdW-DF2's also tested for a magnet, and the other methods have spin only where it found one. Free molecules and solids were relaxed in rev-vdW-DF2 too, in cells and meshes of their own, and each method has one cutoff for them and the slab. Atoms count as bonded within 1.22 times the sum of their covalent radii plus 0.1 Å, and hollows of different stacking aren't told apart. Wavenumbers are with the slab held still, so by the reduced mass the stretch of a bond to one of its atoms is too low, by up to about half where that atom is much the lighter.", "search": "The learned potential PET-MAD relaxed 112 starts, which were made by docking it at random sites. It then tried 96 changes to the lowest. Another learned potential relaxed 144 more starts. DFT relaxed 4 of the proposed structures.", "known_errors": ["Against 9 binding energies of H, O and small molecules on Ru, Rh and Ir, derived from measurements, the mean absolute error was 0.33 eV (29% of the mean size) in rev-vdW-DF2, 0.49 (43%) in r²SCAN+rVV10, 0.33 (29%) in optB88-vdW and 0.29 (25%) in RPBE. In rev-vdW-DF2, all of them were too strong. RPBE's error is mostly that of NH₃ and two alkanes, which it binds too weakly or not at all. In rev-vdW-DF2, 7 differences between them of over 0.2 eV (0.61 on average) were 25% off, and 100% had the right sign. So rev-vdW-DF2 missed our pass mark (0.2 eV and 25%, with differences under 50% off and 85% right in sign). Trends between faces are barely tested. No measured case had a halogen, a precursor or a large ligand, or was on Mo or a compound.", "A random 75 early fragments were searched again, about three times as hard and from another seed. In rev-vdW-DF2 that found a state over 0.1 eV lower (3% of a mean formation energy) in 6 of them, by at most 0.8 eV. The larger ones among them had had about 50 to 65 starts on PET-MAD, where later ones have 112."], "first_starts_that_became_something_else_on_PET-MAD": {"BN(C(CH3)(NCH3))(CH3)* + H*": 14, "BHN(C(CH2)(NCH3))(CH3)* + H*": 3, "BH2N(C(CH2)(NCH3))(CH3)*": 1, "cyclo[BHCH2C(NCH3)N(CH3)]* + H*": 1, "others": 1}, "formation_energy_eV": {"reaction": "BH3(g) + 2 NH3(g) + 4 CH4(g) → BHN(C(CH3)(NCH3))(CH3)* + 7.5 H2(g)", "rev-vdW-DF2": 1.27, "r²SCAN+rVV10": 2.04, "optB88-vdW": 1.38, "RPBE": 4.35, "range": "3.08 eV, 136% of their mean size (0.77 eV without RPBE)", "signs": "agree"}, "in_rev-vdW-DF2": {"bonded": "B to 3 Co; H to 1 Co; N to 1 Co; C to 1 Co; N to 2 Co", "bonds_to_the_slab_Å": {"B1–Co(s)": [1.94, 2.01, 2.07], "H2–Co(s)": [1.74], "N3–Co(s)": [2.19], "C8–Co(s)": [1.99], "N13–Co(s)": [1.95, 1.96]}, "own_bonds_Å": {"B1–H2": 1.29, "B1–N3": 1.46, "N3–C4": 1.47, "N3–C8": 1.48, "C8–C9": 1.52, "C8–N13": 1.46, "N13–C14": 1.48}, "bader_charge_e": -0.58, "bader_charges_e": {"B1": 1.0, "N3": -1.35, "C4": 0.33, "C8": 0.46, "C9": 0.02, "N13": -0.98, "C14": 0.3}, "work_function_eV": {"clean": 5.21, "with_it": 3.81}, "d_band_centre_of_the_bonded_atoms_when_clean_eV": -1.39, "moment_of_the_cell_μB": {"clean": 106.89, "with_it": 104.09}, "largest_move_of_a_slab_atom_Å": 0.15, "wavenumbers_cm-1": "107 116 137 164 209 217 233 260 275 290 300 318 338 425 492 507 537 560 643 693 816 945 979 1009 1042 1063 1075 1092 1093 1141 1176 1264 1342 1377 1398 1407 1416 1418 1430 1436 1444 1961 2887 2897 2922 2959 2980 2986 2992 3024 3028", "poses_and_their_eV_above_it_on_the_structures_mesh": [["B to 3 Co; H to 1 Co; N to 1 Co; C to 1 Co; N to 2 Co", 0.0], ["B to 3 Co; H to 1 Co; N to 1 Co", 0.05], ["B to 3 Co; H to 1 Co; N to 1 Co; C to 1 Co; N to 2 Co", 0.08], ["B to 3 Co; H to 1 Co; N to 1 Co", 0.09]], "structure_Å": "B1 0.00 0.00 1.39; H2 1.11 -0.51 1.80; N3 -0.70 1.07 2.10; C4 -0.12 1.91 3.14; H5 -0.42 1.56 4.15; H6 0.97 1.87 3.05; H7 -0.44 2.96 3.02; C8 -2.16 0.99 1.90; C9 -2.99 1.66 2.98; H10 -2.82 2.74 2.99; H11 -2.77 1.25 3.98; H12 -4.06 1.50 2.76; N13 -2.50 -0.40 1.60; C14 -2.60 -1.29 2.77; H15 -2.69 -2.33 2.43; H16 -3.49 -1.04 3.37; H17 -1.69 -1.20 3.40; Co(s) -1.32 -0.75 0.08; Co(s) -0.09 1.57 0.05; Co(s) 1.25 -0.65 0.07; Co(s) -2.52 1.61 0.04; Co(s) -3.75 -0.59 0.10"}, "run_times": ["a search for a fragment's poses with the learned potential PET-MAD (81 atoms): 607 s on 16 vCPUs (AMD EPYC).", "relaxations with a learned potential, and not DFT (81 atoms): 23 s on one shared H100.", "rev-vdW-DF2 relaxation of a slab, 5 runs (64 to 81 atoms): 82 to 391 s each on 16 vCPUs (AMD EPYC, Intel Xeon).", "rev-vdW-DF2 single point on a slab, with a search for lower electronic states, 4 runs (64 to 81 atoms): 125 to 431 s each on 16 vCPUs (AMD EPYC, Intel Xeon).", "r²SCAN+rVV10 single point on a slab, with a search for lower electronic states, 2 runs (64 to 81 atoms): 301 to 369 s each on 16 vCPUs (AMD EPYC).", "optB88-vdW single point on a slab, with a search for lower electronic states, 2 runs (64 to 81 atoms): 136 to 208 s each on 16 vCPUs (AMD EPYC).", "RPBE single point on a slab, with a search for lower electronic states, 2 runs (64 to 81 atoms): 103 to 424 s each on 16 vCPUs (AMD EPYC, Intel Xeon).", "rev-vdW-DF2 force constants of an adsorbate by finite differences in the DFT code, 3 runs (81 atoms): 752 to 2,837 s each on 16 vCPUs (AMD EPYC, Intel Xeon)."]}